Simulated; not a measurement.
{"formula": "Ra2CrF6", "space_group": "Cmce", "property": "band gap", "method": {"name": "HSE06, without phonons or spin–orbit coupling, but for the values that name the coupling", "program": "dft", "known_error": "In our tests on 44 magnetic insulators of 3d metals, HSE06 missed the measured gap, mostly an edge of absorption, by 0.7 eV on average, and was usually too wide."}, "notes": ["The least direct gap is taken within one spin.", "Excitations within a partly filled d shell can absorb light far below this gap.", "That is with the moments along c, and is only an estimate, since a magnet's band edges may be other states in the two methods.", "The remaining notes are on the crystal's structure and ground state.", "Nearly all the compounds of Ra from which the hull is built are copies of like elements' compounds, so a missing competing phase is likelier than usual.", "r²SCAN+U can choose the wrong magnetic order, or give one to a crystal that really has none."], "caution": "The crystal's structure or ground state is in some doubt; see the notes after the results.", "structure": {"cell": {"a": 16.341, "b": 6.031, "c": 6.111}, "sites": [["Ra", "8d", 0.3492, 0, 0], ["Cr", "4a", 0, 0, 0], ["F", "8d", 0.1199, 0, 0], ["F", "8e", 0.25, 0.2482, 0.25], ["F", "8f", 0, 0.2132, 0.6613]], "relaxed_in": "r²SCAN+U (U = 1 eV on Cr)", "starting_structure": "a guess, made by putting other elements into another crystal's structure, with its cell estimated from like compounds, by learned potentials and a fit to DFT's volumes"}, "values": {"band_gap_eV": 3.74, "gap_type": "between opposite spins", "valence_top_at": "Γ", "conduction_bottom_at": "Γ", "least_direct_gap_eV": 3.85, "least_direct_gap_at": "Γ", "band_gap_with_spin_orbit_eV": 3.74, "sizes_of_the_largest_moments_within_atomic_spheres_μB": {"Cr": 3.08}}, "ground_state": {"method": "r²SCAN+U", "program": "dft", "energy_above_hull_meV_per_atom": 23, "band_gap_eV": 2.59, "band_gap_with_spin_orbit_eV": 2.59, "magnetic_order": "ferromagnetic", "kind_of_order_is_decided_in_this_method": false}, "notes_on_the_results": {"notes": ["The valence top is in the majority spin, and the conduction bottom in the other.", "Spin–orbit coupling doesn't change the gap in r²SCAN+U on this structure, and so is taken not to change HSE06's.", "The remaining notes are on the crystal's structure and ground state.", "The lowest calculated mixture of competing phases rests on the fitted energy of Cr, with which that metal's compounds are usually off by 0.1 eV for each of its atoms, and seldom by over 0.3. Alloys and other metal-rich compounds of Cr are left out in r²SCAN+U, and one of them might lower the mixture.", "The magnetic order is undecided, since the lowest states are too close to rank with confidence."]}, "run_times": {"this_property": ["HSE06 single point with band energies (18 atoms, 3×3×3 k-mesh, bands at 8 k-points, spin-polarised): 68 s on 32 vCPUs (Intel Xeon)."]}}